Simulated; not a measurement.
{"formula": "Ta14NbW", "space_group": "Cmmm", "property": "orbital make-up of the electronic states", "method": {"name": "r²SCAN, with Löwdin's projections of the states", "program": "our DFT code", "known_error": "In our tests on 61 crystals, our DFT code and VASP agreed within 0.05 eV on a centre and 1 point on a share nine times in ten, but another choice of orbitals often changes a share by 10 to 60% of itself, and typically moves a centre by 0.1 eV, or by 0.3 for an early metal's d and 0.7 for a metal's p."}, "notes": ["Our DFT code projects the states on free atoms' orbitals, made orthogonal by Löwdin's method, and our own script averages over energy, so counts and shares are approximate.", "A shell's centre is the mean energy of the middle 80% of its filled states, over all its element's atoms, and its marks are the means around their 10% and 90% points. Its count includes its share of the bonds, so a formally empty shell has one too.", "Energies are from the Fermi level, and states are counted down to −17 eV. A shell may have gaps between its marks, so its centre is a mean and needn't be a level. Weight in a distant band can pull a mark far out, and the centre too.", "Densities of states are of both spins, and are converged to about 5%, except beside narrow peaks and in dips. Those at the Fermi level are averaged over about 0.1 eV, so beside a steep edge they take in its tail.", "The rest of the states lies in shells that aren't named, such as most elements' outer s, or in no orbital, as between the atoms. Most metals' empty p shells aren't projected on, so their neighbours' counts and shares take in part of that weight.", "These states are calculated without spin–orbit coupling, which would split Ta 5d and W 5d."], "structure": {"cell": {"a": 6.592, "b": 9.33, "c": 9.306}, "sites": [["Ta", "2a", 0, 0, 0], ["Ta", "2b", 0.5, 0, 0], ["Ta", "4e", 0.25, 0.25, 0], ["Ta", "4f", 0.25, 0.25, 0.5], ["Ta", "8n", 0, 0.2504, 0.2473], ["Ta", "8o", 0.2473, 0, 0.2566], ["Nb", "2c", 0.5, 0, 0.5], ["W", "2d", 0, 0, 0.5]], "relaxed_in": "r²SCAN", "starting_structure": "a calculated one from the Alexandria database"}, "values": {"filled_shells": {"Ta 5d": {"electrons_per_atom": 4.0, "centre_eV": -1.75, "lower_mark_eV": -3.8, "upper_mark_eV": -0.3}, "Nb 4d": {"electrons_per_atom": 4.4, "centre_eV": -1.74, "lower_mark_eV": -3.9, "upper_mark_eV": -0.3}, "W 5d": {"electrons_per_atom": 5.0, "centre_eV": -1.92, "lower_mark_eV": -3.8, "upper_mark_eV": -0.5}}, "states_at_the_fermi_level_per_eV_per_atom": 1.13, "mean_states_per_eV_per_atom_in_ranges_from_the_fermi_level": {"−1.5 to 0 eV": 1.47, "−0.3 to 0 eV": 1.4, "0 to 0.3 eV": 0.98, "0 to 1.5 eV": 0.57}, "shares_at_the_fermi_level_percent": {"Ta 5d": 75, "Nb 4d": 6, "W 5d": 4, "the rest": 15}, "states_at_the_fermi_level_per_eV_per_atom_of_its_element": {"Ta 5d": 0.97, "Nb 4d": 1.03, "W 5d": 0.66}}, "ground_state": {"method": "r²SCAN", "program": "our DFT code", "energy_above_hull_meV_per_atom": 11, "magnetic_order": "none"}, "notes_on_the_results": {"notes": ["Within 1.5 eV of the Fermi level the density of states, per eV and atom and averaged over about 0.1 eV, is highest (1.85) at the lower end of that range. Within 1.5 eV of the Fermi level it is lowest (0.27) at +1.30 eV."]}, "run_times": {"this_property": ["Our DFT code, r²SCAN single point with density of states (16 atoms, 196 k-points, 1,008-point k-mesh for the density of states): 31 s on 16 vCPUs (AMD EPYC)."]}}